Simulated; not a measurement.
{"formula": "KPuSnF6", "space_group": "P3", "property": "effective masses", "method": {"name": "r²SCAN without spin–orbit coupling or phonons, as the bare bands' conductivity masses, averaged over each edge's carriers at 300 K", "program": "The DFT code and BoltzTraP2 26.3.1"}, "notes": ["A carrier's mass is the harmonic mean over directions.", "The distance to the next band is the least at one k-point, among the states within 0.1 eV of the edge.", "The moments are held in their order, which a real crystal may have lost at 300 K. Another order, even of nearly the same energy, can halve or double a heavy mass.", "Values are capped at 50 mₑ. A heavier mass is only rough, and the interpolation's noise can make it far too light.", "In reality an actinide's 5f bands are much changed by spin–orbit coupling and by correlation, which are left out, so the figures for any edge that is made of them are only a rough guide.", "The remaining notes are on the crystal's structure and ground state.", "A partly filled 5f shell has several states in r²SCAN, and a calculation can end in one that is up to 0.1 eV per atom above the lowest, with another gap and another ranking of the magnetic orders.", "r²SCAN puts the filled 5f levels of plutonium too high and the empty ones too low, so the real gap may be much wider than r²SCAN's, as it was by 1.5 to 2 eV in our tests of three dioxides.", "The ground state's two gaps alone don't show whether spin–orbit coupling has inverted the bands.", "With spin–orbit coupling a gap in r²SCAN is usually too narrow, unless the bands are inverted, so it needn't be nearer the real one than the gap without.", "r²SCAN can choose the wrong magnetic order, or give one to a crystal that really has none."], "caution": "Some of these results are doubtful; see the notes after them.", "structure": {"cell": {"a": 6.511, "c": 3.774}, "sites": [["K", "1a", 0, 0, 0], ["Pu", "1b", "1/3", "2/3", 0.4298], ["Sn", "1c", "2/3", "1/3", 0.7891], ["F", "3d", 0.1042, 0.6767, 0.9208], ["F", "3d", 0.373, 0.0661, 0.4518]], "relaxed_in": "r²SCAN", "starting_structure": "a calculated one from the Alexandria database"}, "values": {"electron_mass_mₑ": "over 50", "electron_masses_by_direction_mₑ": {"in the ab plane": "over 50", "along c": "over 50"}, "electron_density_of_states_mass_mₑ": 49, "effective_density_of_conduction_states_at_300_K_per_cm3": 8.6e+21, "distance_to_the_next_conduction_band_of_its_spin_eV": 0.0, "hole_mass_mₑ": "over 50", "hole_masses_by_direction_mₑ": {"in the ab plane": "over 50", "along c": "over 50"}, "hole_density_of_states_mass_mₑ": 20, "effective_density_of_valence_states_at_300_K_per_cm3": 2.2e+21, "distance_to_the_next_valence_band_of_its_spin_eV": 0.31}, "ground_state": {"method": "r²SCAN", "program": "dft", "energy_above_hull_meV_per_atom": 62, "magnetic_order": "antiferromagnetic"}, "notes_on_the_results": {"notes": ["Spin–orbit coupling, which is left out, takes much of r²SCAN's gap, so the real masses may be far from these, and even several times lighter.", "Electrons: 610 mₑ in the ab plane and 430 along c, with a harmonic mean of 540. Their density-of-states mass, with all bands and valleys, is 49.0 mₑ. At the edge's own wavevector, the next band of its spin lies 0.02 eV higher. Among the states within 0.1 eV of the edge, that vertical distance falls to zero.", "Holes: 75 mₑ in the ab plane and 160 along c, with a harmonic mean of 91. Their density-of-states mass, with all bands and valleys, is 20.0 mₑ. At the edge's own wavevector, the next band of its spin lies 0.35 eV lower. Among the states within 0.1 eV of the edge, that vertical distance falls to about 0.31 eV.", "The gap of these bands, 0.72 eV, is well under HSE06's, 3.62, so their edges may be other states than the real ones, or have other shapes.", "The magnetic cell is twice as large as the crystal's primitive cell. That folds the bands, so the next band can be the same one, brought from another wavevector.", "The remaining notes are on the crystal's structure and ground state.", "The ground state's moments on plutonium are the spins alone, without the orbital moments that spin–orbit coupling brings. The real moments on plutonium, and their order, may be quite different, or they may vanish."], "on_the_method": {"known_error": "We have no test on magnets or on bands as narrow as its electrons' and holes', whose masses depend strongly on the functional, and whose real carriers often hop as small polarons."}}, "run_times": {"this_property": ["r²SCAN single point with band energies, 4 runs (18 atoms, 144 k-points, spin-polarised): from 84 s (bands at 44 k-points) to 4.2 min (bands at 320 k-points) on 16 vCPUs (Intel Xeon), summing to 11 min.", "BoltzTraP2, band interpolation and Boltzmann transport (18 atoms, 8 bands, 44 irreducible k-points): 7 s on 4 vCPUs (AMD EPYC).", "Together these used 2.9 vCPU-hours."]}}